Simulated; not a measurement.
{"formula": "RbLaTiSe4", "space_group": "P2_1/m", "property": "refractive index and optical absorption", "method": {"name": "r²SCAN+rVV10 by independent particles, moved to HSE06's gap, without excitons, local fields, phonons or spin–orbit coupling", "program": "dft", "known_error": "In our tests on 54 crystals with direct gaps over 1.2 eV, it missed the refractive index measured below the gap by 3% on average, while Abbe numbers were about a quarter too high, and absorption near the edge was often only half the measured."}, "notes": ["r²SCAN+rVV10 misplaces the f levels of La, so the transitions from or to them are unreliable.", "The onsets share the error of HSE06's gap. In our tests on 150 semiconductors to which it gave 1 to 4 eV, HSE06 missed the measured gap by 0.3 eV on average, and was up to about 1 eV too narrow in ionic ones.", "Coordinates of k are in the reciprocal axes of the conventional cell.", "The remaining notes are on the crystal's structure and ground state.", "The gap in r²SCAN+rVV10 is typically 20 to 30% too narrow, by our tests."], "structure": {"cell": {"a": 7.034, "b": 6.963, "c": 9.319, "beta": 108.56}, "sites": [["Rb", "2e", 0.2294, 0.25, 0.4358], ["La", "2e", 0.2722, 0.25, 0.9497], ["Ti", "2e", 0.7144, 0.25, 0.8165], ["Se", "2e", 0.9149, 0.25, 0.0726], ["Se", "2e", 0.9182, 0.25, 0.6587], ["Se", "4f", 0.4839, 0.5096, 0.778]], "relaxed_in": "r²SCAN+rVV10", "starting_structure": "a calculated one from the Alexandria database"}, "values": {"refractive_index_at_long_wavelengths": 2.42, "electronic_permittivity": 5.83, "refractive_index_at_589_nm": 2.65, "refractive_index_at_589_nm_by_polarisation": {"perpendicular to the ab plane": 2.52, "along b": 2.69, "along a": 2.73}, "birefringence_at_long_wavelengths": 0.147, "birefringence_at_589_nm": 0.21, "abbe_number": null, "onset_of_direct_absorption_at_1_per_μm_eV": 2.73, "onset_above_band_gap_eV": 0.2, "onset_of_direct_absorption_at_10_per_μm_eV": 2.97, "direct_absorption_at_589_nm_per_μm": 0, "efficiency_of_an_ideal_solar_cell_0.5_μm_thick_by_direct_absorption_percent": 8.0}, "ground_state": {"method": "r²SCAN+rVV10", "program": "dft", "energy_above_hull_meV_per_atom": 12, "magnetic_order": "none"}, "notes_on_the_results": {"notes": ["Every transition is moved up by 0.56 eV, which makes the least direct gap 2.60 eV, as in HSE06. The band gap in HSE06 is 2.53 eV, and without phonons nothing is absorbed between the two.", "The transition across r²SCAN+rVV10's least direct gap, at a point near k = (0.31, 0, 0.08), is weak: its Kane energy 2|p|²/m is 0.02 eV, as a mean over polarisations. The first transition at that point whose mean Kane energy is 1 eV or more lies 1.17 eV higher.", "Some polarisation reaches 1 per μm at 2.67 eV, and at 3.07 eV all of them do, a spread of 0.40 eV. The first polarisation lies along b and the last at 34° from c, 90° apart.", "Up to 10 eV, the mean ε₂, smoothed by 0.1 eV, has a peak of 8.1 at 3.8 eV.", "The mean index rises by 0.2620 from 656 to 486 nm, for an Abbe number of 6.3, which doesn't count, since the crystal absorbs at or near those wavelengths.", "Sunlight (AM1.5G) offers 5.9 mA/cm² above the band gap of 2.53 eV, of which a film 500 nm thick on a mirror, with no reflection at its front, absorbs 3.9 by direct transitions. With only the radiative loss of a perfect absorber with that gap, a film's efficiency would be 8.0%."]}, "run_times": {"this_property": ["HSE06 single point with band energies (14 atoms, 24 k-points, bands at 7 k-points): 22 s on 16 vCPUs (AMD EPYC).", "r²SCAN+rVV10 single point with independent-particle optics (14 atoms, 40 k-points, 206 bands, k·p interpolation between the k-points): 2.6 min on 4 vCPUs (Intel Xeon).", "r²SCAN+rVV10 single point with independent-particle optics (14 atoms, 40 k-points, 1 k-point for the optics, 61 empty bands): 66 s on 4 vCPUs (Intel Xeon).", "Together these used 21 vCPU-minutes."]}}